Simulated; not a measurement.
{"conductor": "TiN (rock salt)", "boundary": "Σ13 (510)[001] symmetric tilt boundary", "disorientation_deg": 22.6, "series": ["The resistance of grain boundaries in TiN (rock salt): symmetric tilt about [001]", "The resistance of the Σ13 (510)[001] symmetric tilt boundary in cubic conductors"], "method": "Landauer transmission at zero bias between two semi-infinite perfect crystals, from plane-wave PAW DFT in our DFT code, in r²SCAN, PBEsol and LAK (the meta-GGA of Lebeda, Aschebrock and Kümmel), all on one structure. The junction's potential comes from a slab of 232 atoms, with about 15 Å or more of each crystal, k-points that span 57 Å or more, Fermi–Dirac occupations at 300 K and no search for lower electronic states. Each crystal's potential comes from a bulk run of its own. The plane waves fade out smoothly around 510 eV in r²SCAN, 480 eV in PBEsol and 570 eV in LAK. The conductance per area, G, is averaged over the electrons' energies at 300 K, with the atoms at rest, and is summed over 287 inequivalent k-points in r²SCAN, which the program refined. With G₁ and G₂ the perfect crystals' ballistic conductances, the specific resistance is 1/G − (1/G₁ + 1/G₂)/2, a formula that takes the arriving electrons' directions to be randomised. 1 fΩ m² is 10⁻¹⁵ Ω m². In r²SCAN, PBEsol and LAK we left out the program's second self-consistent run, at 300 K and on refined k-points.", "structure_found_by": "The clean boundary is flat, ordered and at 0 K. 475 trials on interatomic potentials, ranked by the learned potential PET-MAD, proposed its forms, at the crystal's own composition. r²SCAN relaxed the best in a periodic bicrystal, whose boundaries are about 13 Å apart, and this is the lowest that ended soundly, or the simplest that ties with it. It was then set between two perfect crystals at r²SCAN's lattice, which were held at the offset of that bicrystal's grains, and r²SCAN relaxed the 19 Å between them again, in a slab with about 7 Å or more of each.", "tests": "On 15 ordered grain boundaries in 11 conductors, 25 Å of each crystal in the slab changed the resistance by at most 0.5%. Relaxing a region about 10 Å thicker around each of those boundaries changed its resistance by at most 2%. As a second code, SIESTA with TBtrans repeated 200 of our smaller ordered boundaries in PBEsol, on the same structures and by the same formula. Of those, 95 had a guest, and 183 were drawn at random. It gave no result on 2 more. Our DFT code's whole resistance differed from SIESTA's by a median 1.3%, and by at most 20%.", "lab_check": "We found no usable measurement of the resistance of a boundary or fault in such a compound. On elemental metals' clean boundaries this method missed its lab check, as in earlier studies, since real polycrystals resisted up to several times as much.", "doubts": ["Some of these results are doubtful; see the notes after them."], "results": {"r²SCAN": {"specific_resistance_fOhm_m2": 2.01, "conductance_per_fOhm_m2": 0.3472, "perfect_crystal's_ballistic_conductance_per_fOhm_m2": 1.16, "percent_of_channels_reflected": 69.9, "program's_estimate_of_the_k_sum's_error_in_the_conductance_percent": 0.6}, "PBEsol": {"specific_resistance_fOhm_m2": 1.97, "conductance_per_fOhm_m2": 0.3519, "perfect_crystal's_ballistic_conductance_per_fOhm_m2": 1.15, "percent_of_channels_reflected": 69.4, "program's_estimate_of_the_k_sum's_error_in_the_conductance_percent": 0.7}, "LAK": {"specific_resistance_fOhm_m2": 2.02, "conductance_per_fOhm_m2": 0.3475, "perfect_crystal's_ballistic_conductance_per_fOhm_m2": 1.16, "percent_of_channels_reflected": 70.0, "program's_estimate_of_the_k_sum's_error_in_the_conductance_percent": 0.6}}, "range_across_methods_as_percent_of_their_mean": 2.1, "resistivity_that_one_such_boundary_across_a_line_every_10_nm_would_add_uOhm_cm": {"r²SCAN": 20.1, "PBEsol": 19.7, "LAK": 20.2}, "copper_calculated_likewise": {"boundary": "Σ5 (210)[001] symmetric tilt boundary", "specific_resistance_fOhm_m2": {"r²SCAN": 0.142, "PBEsol": 0.14, "LAK": 0.146}, "this_boundary's_over_that": {"r²SCAN": 14, "PBEsol": 14, "LAK": 14}}, "the_boundary": {"about": "In r²SCAN, for the clean boundary in the periodic bicrystal. A bond joins unlike atoms within 2.64 Å. An atom is disturbed if its neighbours lie, as a root mean square, over a tenth of the shortest bond from their places in either grain.", "lattice_constants_A": [4.232, 4.232, 4.232], "energy_J_m2": 2.165, "excess_volume_A3_per_A2": 1.24, "repeat's_area_A2": 45.7, "the_boundary's_plane_is": "a glide plane", "disturbed_atoms_per_nm2": 52.6, "net_bonds_missing_per_nm2": 17.5, "shortest_distances_A": {"bicrystal": {"N–N": 2.83, "N–Ti": 1.93, "Ti–Ti": 2.8}, "bulk": {"N–N": 2.99, "N–Ti": 2.12, "Ti–Ti": 2.99}}}, "its_electrons": {"method": "r²SCAN", "percent_reflected_at_0.15_eV_below_the_Fermi_level_at_it_and_0.15_eV_above": [71, 70, 68], "least_and_most_Bader_charge_e": {"between_the_crystals": {"N": [-1.87, -1.72], "Ti": [1.76, 1.9]}, "in_the_lower_crystal": {"N": -1.83, "Ti": 1.83}}}, "structure": {"repeat_in_the_plane_A": [[4.2322, 0.0, 0.0], [0.0, 10.79, 0.0]], "lower_crystal": {"fills_the_heights_below_A": 3.525, "vectors_A": [[-4.2322, 0.0, 0.0], [0.0, -10.79, 0.0], [2.1161, -2.075, 0.415]], "atoms_A": [["Ti", -1.058, 1.66, 4.147], ["N", 1.058, 0.0, 6.637]]}, "atoms_between_A": [["N", 3.174, 3.735, 3.72], ["Ti", 1.058, 3.74, 3.743], ["N", 1.058, 1.656, 4.13], ["Ti", 3.174, 1.669, 4.142], ["N", 3.174, 10.374, 4.56], ["Ti", 1.058, 10.369, 4.556], ["N", 1.058, 8.299, 4.988], ["Ti", 3.174, 8.282, 4.971], ["N", 3.174, 6.224, 5.413], ["Ti", 1.058, 6.219, 5.377], ["N", 1.058, 4.152, 5.821], ["Ti", 3.174, 4.152, 5.791], ["N", 3.174, 2.077, 6.217], ["Ti", 1.058, 2.071, 6.198], ["N", 1.058, -0.007, 6.608], ["Ti", 3.174, -0.001, 6.634], ["N", 3.174, 8.705, 7.038], ["Ti", 1.058, 8.711, 7.069], ["N", 1.058, 6.633, 7.471], ["Ti", 3.174, 6.638, 7.497], ["N", 3.174, 4.564, 7.884], ["Ti", 1.058, 4.558, 7.909], ["N", 1.058, 2.483, 8.287], ["Ti", 3.174, 2.5, 8.304], ["Ti", 1.058, 0.42, 8.654], ["N", 3.174, 0.406, 8.697], ["Ti", 3.174, 9.107, 9.094], ["N", 1.058, 9.131, 9.13], ["Ti", 1.058, 7.05, 9.557], ["N", 3.174, 7.063, 9.581], ["Ti", 3.174, 4.99, 9.952], ["N", 1.058, 4.992, 9.993], ["N", 3.174, 2.868, 10.347], ["Ti", 1.058, 2.818, 10.407], ["Ti", 3.174, 0.73, 10.652], ["N", 1.058, 0.786, 10.769], ["Ti", 1.058, 9.532, 11.079], ["N", 3.174, 9.566, 11.242], ["Ti", 3.174, 7.513, 11.545], ["N", 1.058, 7.554, 11.712], ["Ti", 1.058, 5.517, 12.043], ["N", 3.174, 5.477, 12.155], ["Ti", 3.174, 3.494, 12.311], ["N", 1.058, 3.365, 12.311], ["N", 3.174, 3.365, 14.239], ["Ti", 1.058, 3.494, 14.239], ["N", 1.058, 5.477, 14.395], ["Ti", 3.174, 5.517, 14.507], ["N", 3.174, 7.554, 14.838], ["Ti", 1.058, 7.513, 15.004], ["N", 1.058, 9.566, 15.308], ["Ti", 3.174, 9.532, 15.471], ["N", 3.174, 0.786, 15.78], ["Ti", 1.058, 0.73, 15.897], ["Ti", 3.174, 2.818, 16.143], ["N", 1.058, 2.868, 16.203], ["N", 3.174, 4.992, 16.557], ["Ti", 1.058, 4.99, 16.598], ["N", 1.058, 7.063, 16.969], ["Ti", 3.174, 7.05, 16.992], ["N", 3.174, 9.131, 17.42], ["Ti", 1.058, 9.107, 17.456], ["N", 1.058, 0.406, 17.853], ["Ti", 3.174, 0.42, 17.896], ["Ti", 1.058, 2.5, 18.245], ["N", 3.174, 2.483, 18.262], ["Ti", 3.174, 4.558, 18.641], ["N", 1.058, 4.564, 18.665], ["Ti", 1.058, 6.638, 19.053], ["N", 3.174, 6.633, 19.079], ["Ti", 3.174, 8.711, 19.48], ["N", 1.058, 8.705, 19.512], ["N", 3.174, -0.007, 19.942], ["Ti", 1.058, -0.001, 19.916], ["N", 1.058, 2.077, 20.332], ["Ti", 3.174, 2.071, 20.352], ["N", 3.174, 4.152, 20.729], ["Ti", 1.058, 4.152, 20.758], ["N", 1.058, 6.224, 21.136], ["Ti", 3.174, 6.219, 21.173], ["N", 3.174, 8.299, 21.561], ["Ti", 1.058, 8.282, 21.579], ["N", 1.058, 10.374, 21.99], ["Ti", 3.174, 10.369, 21.993], ["N", 3.174, 1.656, 22.42], ["Ti", 1.058, 1.669, 22.408], ["N", 1.058, 3.735, 22.83], ["Ti", 3.174, 3.74, 22.807]], "upper_crystal": {"fills_the_heights_above_A": 23.025, "vectors_A": [[4.2322, 0.0, 0.0], [0.0, 10.79, 0.0], [-2.1161, 2.075, 0.415]], "atoms_A": [["Ti", 5.29, -1.66, 17.422], ["N", 3.174, 0.0, 19.912]]}}, "notes_on_the_results": {"doubts": ["In the transmission's longer slab r²SCAN leaves a force of 0.21 eV/Å on a relaxed atom."]}, "run_times": ["r²SCAN relaxation between two leads, in our DFT code (156 atoms): 128 s on 32 vCPUs (AMD EPYC).", "r²SCAN transmission in our DFT code (232 atoms): 2,174 s on 32 vCPUs (AMD EPYC 9755).", "PBEsol transmission in our DFT code (232 atoms): 2,216 s on 32 vCPUs (AMD EPYC 9755).", "LAK transmission in our DFT code (232 atoms): 6,010 s on 32 vCPUs (Intel Xeon)."]}